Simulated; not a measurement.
{"material": "amorphous Al₆₅Hf₁₉La₁₆ oxide", "nominal_atomic_percent": {"Al": 25.05, "Hf": 7.32, "La": 6.17, "O": 61.46}, "how_its_cells_were_made": "The learned potential PET-MAD-S 1.6 cooled 6 melts of about 97 atoms (starting temperature 3200 to 4100 K) at 71 to 91 K/ps, with its pressure corrected to DFT's, to 45% of their starting temperature, and then to 300 K in a few ps. VASP, in r²SCAN+rVV10 without spin, then relaxed each glass's atoms and volume at 0 K. Springs kept the hot anions from pairing. So fast a quench leaves more disorder than a real glass has, and the composition may really crystallise or unmix.", "cell": "Number 3 of 6. One cell's values scatter about the glass's.", "atoms_in_the_cell": {"Al": 24, "Hf": 7, "La": 6, "O": 59}, "structure": {"method": "A learned potential's quench, last relaxed in r²SCAN+rVV10 by our DFT code.", "cubic_cell_side_angstrom": 10.509, "positions_angstrom": {"Al": [[8.63, 7.56, 9.74], [7.01, 8.42, 5.27], [7.31, 3.43, 3.08], [9.41, 4.06, 5.02], [5.9, 0.93, 8.01], [1.62, 4.47, 4.18], [7.98, 6.41, 6.6], [3.84, 4.36, 0.16], [7.14, 4.62, 0.23], [3.43, 6.16, 5.31], [3.5, 2.25, 2.67], [6.48, 8.87, 8.19], [1.97, 5.93, 1.6], [1.71, 5.83, 9.52], [6.1, 0.51, 3.53], [3.8, 0.84, 5.62], [1.38, 8.68, 10.13], [9.89, 9.49, 4.72], [10.08, 9.52, 1.62], [1.06, 1.65, 4.59], [0.46, 0.85, 8.79], [2.07, 8.99, 4.98], [2.52, 10.02, 2.29], [4.69, 8.06, 3.7]], "Hf": [[3.49, 0.95, 9.97], [3.48, 8.62, 7.89], [5.05, 5.27, 2.96], [5.1, 5.76, 8.08], [0.44, 6.67, 6.96], [6.15, 3.24, 6.18], [8.36, 0.94, 6.3]], "La": [[8.56, 6.7, 2.55], [0.05, 2.94, 1.33], [9.1, 3.6, 8.35], [2.49, 3.27, 7.58], [7.54, 0.76, 0.51], [5.24, 8.3, 0.67]], "O": [[6.72, 7.72, 6.88], [7.38, 10.39, 7.77], [3.03, 1.0, 1.44], [3.78, 6.93, 6.88], [4.47, 4.37, 6.72], [3.14, 9.73, 6.13], [1.61, 7.59, 8.42], [5.58, 4.82, 9.95], [3.34, 5.37, 9.09], [2.95, 7.66, 4.34], [5.99, 7.15, 2.49], [5.73, 9.3, 4.47], [9.34, 8.2, 0.72], [6.99, 1.83, 2.57], [1.8, 2.63, 3.16], [1.85, 4.55, 0.44], [9.7, 8.77, 3.17], [8.19, 5.99, 10.44], [6.96, 5.07, 7.27], [0.66, 5.08, 8.32], [4.29, 3.53, 1.79], [0.48, 3.38, 5.07], [5.07, 7.64, 8.88], [0.88, 5.44, 2.88], [7.92, 6.97, 4.82], [1.71, 5.62, 5.74], [2.21, 0.93, 8.43], [8.33, 3.07, 5.9], [2.37, 1.81, 5.73], [9.11, 7.11, 8.0], [8.92, 4.1, 3.33], [3.55, 2.88, 9.68], [1.75, 10.35, 3.86], [3.35, 4.75, 4.09], [8.33, 9.55, 5.48], [1.37, 7.0, 0.31], [3.87, 8.98, 2.41], [0.2, 9.78, 9.42], [4.74, 1.74, 6.84], [3.75, 6.02, 1.46], [7.26, 8.67, 9.74], [1.28, 9.36, 1.31], [5.45, 0.87, 9.77], [5.05, 6.52, 4.61], [3.1, 9.28, 9.88], [0.53, 8.46, 5.69], [6.13, 3.95, 4.27], [5.02, 9.86, 7.82], [9.69, 0.72, 1.51], [6.68, 1.28, 5.16], [8.2, 3.22, 0.04], [7.03, 2.32, 7.83], [9.87, 1.47, 7.56], [10.07, 0.75, 4.91], [0.32, 2.38, 9.72], [6.36, 10.04, 1.97], [9.48, 5.45, 6.12], [4.35, 1.19, 3.87], [6.82, 4.72, 1.95]]}}, "density": {"method": "The volume that VASP's r²SCAN+rVV10 gave after the learned potential's quench.", "known_error": "It was 4% from the measured density (root mean square) in 45 oxide glasses and dense films.", "g_per_cm3": 5.26}, "thermal_conductivity": {"method": "Calculated by the harmonic theory of Allen and Feldman, in r²SCAN+rVV10 without spin, by our plane-wave PAW DFT code. That relaxed the cell's atoms again at its volume, to 0.003 eV/Å, and found its force constants by perturbation theory, at 500 eV and Γ. They were interpolated to 4×4×4 wavevectors, with the long-ranged forces of the Born charges. A mode's diffusivity sums its couplings to the others by the heat flux, and we gave that sum's delta function a Gaussian's standard deviation of 1.4 meV, which is four spacings of the lower half of the modes. The modes have Bose–Einstein statistics, and the structure is frozen at every temperature. Anharmonicity, the long free paths of sound waves, any electrons' heat and a film's interfaces are left out.", "known_error": "It usually reads low, and it failed its check on films. For about 55 bulk oxide glasses at room temperature, it gave a median 0.8 of the measured value, and 0.65 to 1.1 for eight in ten. About a quarter of those were measured as diffusivities, which we multiplied by our own heat capacities. For 19 oxide and nitride films the median was 0.8 too, but that range was 0.5 to 1.6, and it predicted the changes between one laboratory's films no better than assuming none. In–Zn and In–Ga–Zn oxides read 0.45 to 0.75, and no oxide of Hf or Zr could be checked. Other temperatures are nearly unchecked, and the cold values can be much lower still, as Si₃N₄'s was at 100 K.", "at_300_k_w_per_m_k": 0.921, "along_x_y_and_z_at_300_k_w_per_m_k": [0.903, 0.983, 0.877], "by_temperature_w_per_m_k": {"100 K": 0.39, "150 K": 0.582, "200 K": 0.73, "250 K": 0.84, "300 K": 0.921, "400 K": 1.03, "500 K": 1.08, "600 K": 1.12}}, "dielectric_response": {"method": "Perturbation theory in r²SCAN+rVV10 by our DFT code, on a shifted 2×2×2 mesh, with the ions' part from the harmonic modes at Γ. One soft mode can dominate that part in a cell.", "known_error": "These weren't themselves checked against measurements. In 356 oxide cells both constants were a median 2% above those of a method in VASP, whose static constant erred by about 25% against measured oxides. That one was 1.6 to 1.8 times too high for five of nine films with much La or Zr, and only 0.4 to 0.6 of the four highest measured constants, those of Nb₂O₅, SrTa₂O₆, LaLuO₃ and a bismuth borate.", "electronic_dielectric_constant": 3.4, "static_dielectric_constant": 13.1, "mean_born_charges_e": {"Al": 2.82, "Hf": 4.61, "La": 3.99, "O": -2.1}}, "run_times": ["r²SCAN+rVV10 relaxation, perturbation theory with a field and Allen–Feldman sums in our DFT code (96 atoms): 489 s on 16 vCPUs (AMD EPYC)."]}